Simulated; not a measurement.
{"property": "capture of carriers at a defect's level", "host": "monoclinic HfO₂", "formula": "HfO2", "space_group": "P2_1/c", "defect": "In on a site of Hf next to N on a site of O", "symbol": "In_Hf–N_O", "level": "(-1/-2)", "lies_on": "site 1 of O's 2 kinds (4 Hf at a mean 2.20 Å in the crystal)", "method": "Every value is calculated by DFT, and not measured, in our plane-wave PAW DFT code. Each is under its method's name: the screened hybrid HSE06; DD-r²SCAN, which is r²SCAN with a share of 1/ε∞ = 0.22 of unscreened exact exchange; the middle-range hybrid HISS; or plain r²SCAN, whose gap is too narrow. The cell has 144 sites, on r²SCAN's lattice, with one mean-value k-point and smooth cutoffs centred on 510 eV (HSE06 and HISS) and 540 eV (DD-r²SCAN and r²SCAN). Each charge's start came from a search of many sites, shapes and spins in r²SCAN and HSE06, on an earlier build. HSE06 relaxed those starts. To find two states that a downhill path joins, one charge's structure is then given the other charge and relaxed. Each method relaxed both states at those spins, and followed each along the line through the minima, with closed shells kept unpolarised. Lower electronic states were searched for at both minima's structures, and not at the other points. The points take a looser SCF tolerance than the default, which moved a test's energy by under 0.2 meV. Where the carrier leaves its orbital on the defect, the difference of the two curves is extended as a straight line. Levels have Kumagai and Oba's correction (Phys. Rev. B 89, 195205), and count from that method's own band edges. The ions beyond the cell are added, as a second vibration that a point charge displaces, to the relaxation energies, Huang–Rhys factors, light, barriers and cross-sections. Cross-sections follow Alkauskas, Yan and Van de Walle (Phys. Rev. B 90, 075202), on each method's anharmonic curves. All take HSE06's electron–phonon coupling with the bands within 26 meV of the edge, uncorrected for the cell's charge, and a point charge's Sommerfeld factor at HSE06's harmonic mean mass. That analysis is by our own code. There is no spin–orbit coupling, dispersion term, vibrational entropy or narrowing of the gap by vibrations.", "lab_check": {"result": "This kind missed most of the marks that were set before it was compared with measurements. Only its levels passed. The figures are HSE06's, mostly for Si, Ge and GaN, and no gate oxide or silicon nitride was checked.", "levels": "Passed in HSE06 and DD-r²SCAN, and missed in the other two. 55 of 57 were found, and missed by 0.13 eV on average (10% of the gap), and by up to 0.67. DD-r²SCAN's missed by 0.13, HISS's by 0.18 and r²SCAN's by 0.28. Differences within a host missed by 0.14 eV, which is 90% of their mean size, though those over 0.2 eV had the right sign in 93% of pairs. The only three in oxides (Ga₂O₃ and ZnO) were all about 0.4 eV too shallow (34 to 71% of their depth). HSE06's gaps of GaN and AlN are 8% too narrow, and the other hybrids' 5 to 16% too wide. Oxides' gaps may be further off.", "relaxation_energies": "Missed. 20 were too large by 0.17 eV on average (53% of the measured mean), as an offset and not a factor, and the other hybrids' were larger still. In GaN about 0.07 eV of that comes from how the measured ones are defined. Changes within a host were good to 28%, and those over 0.1 eV had the right sign in 96% of pairs. Ten phonon energies were 37% too low, largely as they leave out the ions beyond the cell.", "light": "Missed. All 16 energies were too low, by 0.45 eV on average (17%; DD-r²SCAN's missed by 12% and HISS's by 11%) and by up to 1.3 in ZnO, though changes over 0.2 eV within a host all had the right sign. Ten widths in GaN were within 11% on average, but their order was unreliable.", "cross_sections": "Missed badly. 30 of 44 got a value. The 16 that release under three times their relaxation energy were off by a median factor of 10, and by up to 10⁵. The other 14 were off by a median factor of about 6,000, and by up to 10¹⁰ or more, nearly all too low, as were all 7 at attractive centres.", "barriers": "Missed. The cross-sections' own had a value for only 11, which missed by 0.02 eV on average, or as much as their size. Of the 16 classical barriers on the curves, 8 were under 0.1 eV, and the rest were 0.12 to 2.3 eV. So a high barrier or a small cross-section here doesn't show that the real capture is slow."}, "known_error": "A random sample, of 69 levels of 25 defects, was repeated in HSE06 in a cell about twice as large, at one k-point. In gaps over 2 eV the levels moved by 0.3% of the gap on average, the relaxation energies by 1.5% of their mean and the barriers by 5% of theirs. In narrower gaps those were 1.3%, 7% and 27%, the last mostly in a few cases. Cross-sections typically moved under twofold, but at worst by over 10⁵ (in Ge). By the later, fuller set of those repeats, about one in nine distances between the minima, and one in seven Huang–Rhys factors, moved by 10% or more. Searching 26 crossings in all coordinates changed their barriers by about 20% of their mean, and lowered 5 by over 0.1 eV. In a small cell, VASP's HSE06 repeated 172 sums of the two relaxation energies to 0.3% of their mean in the wider gaps, and to 0.5% in the narrower. In one more it ended in another electronic state, and was 55% higher. A barrier that rests on an extended curve is rough. Searching 61 defects again, with three times the random moves, found a lower state at 7 of their 183 stable charges (4%).", "definitions": "Q is the mass-weighted distance along the straight line from the higher charge's minimum (x = 0) to the lower's (x = 1). A charge's relaxation energy is its energy at the other's structure above its own minimum. Its phonon energy is from the cell's curvature along Q about that minimum, and its Huang–Rhys factor counts the phonons in its relaxation. A barrier on the curves is the least classical energy at which the two states meet, with the carrier at its band's edge. Tunnelling or a crossing off the line can make a real activation energy far lower, and a repulsive centre's field adds to it. Marcus's is (released − λ)²/4λ, for the mean relaxation energy λ, where the two are within twofold. A capture is inverted if it releases more than the final charge's relaxation energy. Light's energies are vertical ones, between the level and that band's edge. They're given where they lie in the gap and both charges keep the carrier on the defect, and don't show that it glows. A width is at half height, for a Gaussian. It takes one vibration along the line for all those in the cell, and so is narrower than they would give wherever soft and stiff ones both take part. A cross-section is for direct capture by many phonons alone, into one final structure, and is the coefficient over √(3kT/m), with the density-of-states mass. It leaves out capture through excited or hydrogen-like states, other vibrations, Auger capture and light, so a real one can be far larger. The carrier is taken to be in its band, though many oxides trap holes by themselves. A host's atom between the sites, with an empty site beside it, has sometimes just swung aside by about 1 Å, with its bonds whole. A small v is a vacancy.", "notes_with_values_in_HSE06_unless_they_name_another_method": ["In this host HSE06 traps a hole with no defect, about 0.11 eV from its band's edge. So a defect binds one only by as much as its level is deeper than that.", "Some of these results are doubtful; see the notes after them."], "band_gap_eV": {"HSE06": 5.72, "DD-r²SCAN": 6.58, "HISS": 6.58, "r²SCAN": 4.59}, "level_above_valence_band_eV": {"HSE06": 1.76, "DD-r²SCAN": 2.28, "HISS": 2.4, "r²SCAN": 1.08}, "distance_between_the_minima_u½Å": {"HSE06": 3.16, "DD-r²SCAN": 3.21, "HISS": 3.27, "r²SCAN": 2.95}, "longest_move_of_an_atom_Å": {"HSE06": 0.16, "DD-r²SCAN": 0.16, "HISS": 0.16, "r²SCAN": 0.15}, "part_of_each_relaxation_energy_from_ions_beyond_the_cell_eV": 0.28, "states": [{"charge": -1, "net_spin_μB": 1, "structure_in_HSE06": "One In lies on a 7-fold site of Hf, with 6 O at 2.11 to 2.44 Å and 1 N at 2.20 Å. One N lies on a 4-fold site of O, with 3 Hf at 2.15 to 2.28 Å, 1 In at 2.20 Å and 5 O at 2.38 to 2.75 Å. Those two atoms are 2.20 Å apart.", "relaxation_energy_eV": {"HSE06": 1.08, "DD-r²SCAN": 1.15, "HISS": 1.23, "r²SCAN": 0.88}, "phonon_energy_meV": {"HSE06": 26, "DD-r²SCAN": 27, "HISS": 27, "r²SCAN": 25}, "Huang_Rhys_factor": {"HSE06": 34.0, "DD-r²SCAN": 36.0, "HISS": 38.0, "r²SCAN": 27.0}}, {"charge": -2, "net_spin_μB": 0, "structure_in_HSE06": "One In lies on a 7-fold site of Hf, with 1 N at 2.11 Å and 6 O at 2.11 to 2.49 Å. One N lies on a 4-fold site of O, with 1 In at 2.11 Å, 3 Hf at 2.11 to 2.15 Å and 3 O at 2.54 to 2.73 Å. Those two atoms are 2.11 Å apart.", "relaxation_energy_eV": {"HSE06": 1.2, "DD-r²SCAN": 1.25, "HISS": 1.31, "r²SCAN": 1.08}, "phonon_energy_meV": {"HSE06": 28, "DD-r²SCAN": 29, "HISS": 29, "r²SCAN": 28}, "Huang_Rhys_factor": {"HSE06": 36.0, "DD-r²SCAN": 37.0, "HISS": 39.0, "r²SCAN": 32.0}}], "electron_capture": {"reaction": "In_Hf–N_O(-1) + e⁻ → In_Hf–N_O(-2)", "centre": "repulsive", "energy_released_eV": {"HSE06": 3.96, "DD-r²SCAN": 4.3, "HISS": 4.18, "r²SCAN": 3.51}, "Marcus's_barrier_eV": {"HSE06": 1.75, "DD-r²SCAN": 2.0, "HISS": 1.67, "r²SCAN": 1.62}, "emitted_light_eV": {"HSE06": 2.76, "DD-r²SCAN": 3.05, "HISS": 2.87, "r²SCAN": 2.42}, "its_width_at_0_K_eV": {"HSE06": 0.52, "DD-r²SCAN": 0.53, "HISS": 0.54, "r²SCAN": 0.51}, "absorbed_light_that_frees_the_carrier_eV": {"HSE06": 5.04, "DD-r²SCAN": 5.45, "HISS": 5.41, "r²SCAN": 4.39}, "doubts_on_the_cross_section": "In HSE06 the capture releases over three times its relaxation energy, where one vibration gives far too little, and other routes usually take over.", "direct_multiphonon_cross_section_at_300_K_cm²": {"HSE06": "under 1e-24", "DD-r²SCAN": "under 1e-24", "HISS": "under 1e-24", "r²SCAN": "under 1e-24"}, "in_HSE06": {"coupling_eV_per_u½Å": 0.0077, "coupling_taken_at": "In_Hf–N_O(-2)", "Sommerfeld_factor_at_300_K": 0.009}}, "hole_capture": {"reaction": "In_Hf–N_O(-2) + h⁺ → In_Hf–N_O(-1)", "centre": "attractive", "energy_released_eV": {"HSE06": 1.76, "DD-r²SCAN": 2.28, "HISS": 2.4, "r²SCAN": 1.08}, "barrier_rests_on_an_extended_curve_in": "HSE06, DD-r²SCAN, HISS and r²SCAN", "barrier_on_the_curves_eV": {"r²SCAN": 0.02}, "Marcus's_barrier_eV": {"HSE06": 0.08, "DD-r²SCAN": 0.24, "HISS": 0.25, "r²SCAN": 0.0}, "emitted_light_eV": {"HSE06": 0.68, "DD-r²SCAN": 1.13, "HISS": 1.16, "r²SCAN": 0.2}, "its_width_at_0_K_eV": {"HSE06": 0.47, "DD-r²SCAN": 0.49, "HISS": 0.51}, "absorbed_light_that_frees_the_carrier_eV": {"HSE06": 2.96, "DD-r²SCAN": 3.53, "HISS": 3.7, "r²SCAN": 2.16}, "doubts_on_the_cross_section": "With the coupling at In_Hf–N_O(-2) instead, HSE06 gives 1.2e-16 cm². An attractive centre often captures much faster through its hydrogen-like states. A value over 1.4e-14 cm² passes what s-wave scattering allows at 300 K, so it only shows that the capture is very fast.", "direct_multiphonon_cross_section_at_300_K_cm²": {"HSE06": 1.3e-15, "DD-r²SCAN": 1.5e-17, "HISS": 1.2e-17, "r²SCAN": 2.2e-14}, "its_range_among_the_hybrids_in_decades": 2.0, "in_HSE06": {"coupling_eV_per_u½Å": 0.0051, "coupling_taken_at": "In_Hf–N_O(-1)", "Sommerfeld_factor_at_300_K": 30.0, "coefficient_at_300_K_cm³_per_s": 8.7e-09, "cross_section_cm²": {"150 K": 1.2e-15, "450 K": 1.7e-15}, "its_activation_energy_near_300_K_eV": 0.01}}, "agreement_between_methods": {"the_level_lies": {"in the gap's lower half": "HSE06, DD-r²SCAN, HISS and r²SCAN"}, "the_lower_barrier_on_the_curves_is": {"the hole's": "HSE06, DD-r²SCAN, HISS and r²SCAN"}, "the_electron's_capture_is": {"inverted": "HSE06, DD-r²SCAN, HISS and r²SCAN"}, "the_hole's_capture_is": {"inverted": "HSE06, DD-r²SCAN, HISS and r²SCAN"}, "range_of_λ_among_the_hybrids_as_percent_of_its_mean": 11}, "atoms_in_HSE06": {"orbital_that_takes_the_carrier": "By Löwdin's projections at x = 0.5 and one k-point, which can make like atoms differ, it has 56% on N1 (mostly p) and 10% on O6 (mostly p), and 2% on the half of the atoms that is furthest from the defect.", "bonds_and_near_distances_that_change_most_Å_from_-1_to_-2": ["Hf3–N1 2.275 → 2.154", "In1–N1 2.202 → 2.112", "Hf4–O6 2.098 → 2.008", "Hf2–N1 2.217 → 2.134", "O4–In1 2.210 → 2.289", "Hf3–O10 2.199 → 2.276"], "columns": "atom | place at x = 0, in Å from the defect's middle | move to x = 1, in Å | moments at x = 0 and 1, in μB | Bader charges likewise", "nearest_atoms": ["In1 | 0.34 0.75 0.73 | 0.04 -0.08 -0.06 | 0.04 0.00 | 2.00 1.98", "N1 | -0.34 -0.75 -0.73 | 0.01 0.05 -0.03 | 0.62 0.00 | -1.33 -1.74", "O1 | 2.12 -0.35 1.01 | 0.08 0.01 0.01 | 0.04 0.00 | -1.33 -1.34", "O2 | 1.52 2.33 -0.04 | 0.00 0.00 0.00 | 0.00 0.00 | -1.34 -1.34", "O3 | 1.12 1.44 2.67 | 0.01 -0.02 -0.02 | 0.00 0.00 | -1.35 -1.35", "O4 | -1.27 1.90 1.71 | 0.01 -0.01 -0.01 | 0.00 0.00 | -1.40 -1.40", "Hf2 | 0.75 -2.26 -1.92 | -0.01 0.08 0.06 | 0.02 0.00 | 2.75 2.73", "Hf3 | -1.41 0.40 -2.38 | 0.00 -0.07 0.07 | 0.04 0.00 | 2.74 2.72", "O5 | -0.79 -0.85 1.98 | -0.01 0.00 0.00 | 0.01 0.00 | -1.38 -1.39", "O7 | -0.85 1.93 -1.04 | -0.02 0.03 -0.01 | 0.00 0.00 | -1.40 -1.40", "O8 | 0.14 -0.78 -3.37 | 0.01 0.01 -0.01 | 0.00 0.00 | -1.41 -1.41", "O9 | -0.79 -3.43 -0.92 | 0.00 0.02 0.00 | 0.00 0.00 | -1.41 -1.41", "O10 | -0.33 1.89 -3.59 | 0.00 -0.01 0.01 | 0.00 0.00 | -1.41 -1.41", "Hf4 | -4.29 -2.25 -1.89 | -0.04 -0.01 0.00 | 0.01 0.00 | 2.77 2.75"]}, "curves_in_HSE06": {"columns": "x | Q in u½Å | the cell's energy in eV above its own minimum, of In_Hf–N_O(-1) | of In_Hf–N_O(-2). Brackets mark a point that the curve leaves out, as one charge's electrons are changing their state there or before it, and a dash one that wasn't obtained.", "points": ["-1.77 | -5.59 | 2.600 | 6.571", "-1.30 | -4.10 | 1.400 | 4.617", "-0.85 | -2.69 | 0.601 | 3.045", "-0.41 | -1.31 | 0.141 | 1.804", "0.00 | 0.00 | 0.000 | 0.918", "0.25 | 0.79 | 0.051 | 0.521", "0.50 | 1.58 | 0.204 | 0.234", "0.75 | 2.37 | 0.454 | 0.059", "1.00 | 3.16 | 0.794 | 0.000", "1.39 | 4.38 | (1.422) | 0.145", "1.78 | 5.64 | – | 0.607", "2.18 | 6.90 | – | 1.407", "2.59 | 8.20 | – | 2.608"]}, "host_crystal": {"primitive_cell_Å": ["5.1136 0.0000 -0.0068", "0.0000 5.1816 0.0000", "-0.8647 0.0000 5.2237"], "supercell_matrix": [[-1, 2, -1], [1, 2, 1], [2, -1, -1]], "nearest_image_Å": 12.4, "means_over_directions_in_r²SCAN": {"optical_permittivity": 4.55, "static_permittivity": 17.6, "mean_longitudinal_optical_phonon_meV": 83}, "masses_of_one_band_and_valley_in_HSE06": {"electron": {"density_of_states": 1.6, "harmonic_mean": 1.3}, "hole": {"density_of_states": 3.1, "harmonic_mean": 2.7}}}, "notes_on_the_results": {"notes_with_values_in_HSE06_unless_they_name_another_method": ["This In_Hf–N_O(-1) lies 0.26 eV above the lowest that was found at that charge, which lies on site 2 of O's 2 kinds (3 Hf at a mean 2.08 Å in the crystal). The level between the two charges' lowest states, which needs a change of site, is at 2.02 eV from the valence band's edge.", "In_Hf–N_O(-1) is never the lowest charge (a negative U), by at least 0.10 eV: +1 and -2 are equal at 2.12 eV from the valence band's edge, though their lowest states and its own aren't all on one kind of site.", "In the search for starts this pair at -2 lay above its separated parts at every Fermi level, so there it isn't bound, and would last only while they can't move."]}, "run_times": ["HSE06 relaxation and search for lower electronic states in our DFT code, 4 runs (144 atoms): 32 to 48 s each on one H100.", "HSE06 in our DFT code: both charges' relaxations, the points of both curves, and the searches for lower electronic states (144 atoms): 247 s on one H100.", "HSE06 relaxation of the perfect supercell, and band edges in the primitive cell, in our DFT code (144 atoms): 19 s on one H200.", "HSE06 electron–phonon couplings with the band edges in our DFT code (144 atoms): 165 s on one H100.", "DD-r²SCAN in our DFT code: both charges' relaxations, the points of both curves, and the searches for lower electronic states (144 atoms): 344 s on one H100.", "DD-r²SCAN relaxation of the perfect supercell, and band edges in the primitive cell, in our DFT code (144 atoms): 17 s on one H200.", "HISS in our DFT code: both charges' relaxations, the points of both curves, and the searches for lower electronic states (144 atoms): 425 s on one H100.", "HISS relaxation of the perfect supercell, and band edges in the primitive cell, in our DFT code (144 atoms): 49 s on one H200.", "r²SCAN in our DFT code: both charges' relaxations, the points of both curves, and the searches for lower electronic states (144 atoms): 1,430 s on 32 vCPUs (AMD EPYC 9755).", "r²SCAN relaxation of the perfect supercell, and band edges in the primitive cell, in our DFT code (144 atoms): 20 s on 32 vCPUs (AMD EPYC)."]}